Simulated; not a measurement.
{"formula": "CsKMoF6", "space_group": "P-31c", "property": "refractive index and optical absorption", "method": {"name": "r²SCAN+U by independent particles, moved to HSE06's gap, without excitons, local fields, phonons or spin–orbit coupling", "program": "dft", "known_error": "We have no test on magnets, and in our tests on 54 other crystals with direct gaps over 1.2 eV, it missed the refractive index measured below the gap by 3% on average."}, "notes": ["In a magnet one shift for all transitions is crude, and those within an ion's own shell, which colour many such crystals, are missing.", "The onsets share the error of HSE06's gap. In our one test on a magnet of a 4d or 5d metal HSE06's gap was about 2 eV wider than the measured one, and in 44 magnetic insulators of 3d metals it missed by 0.7 eV on average.", "The remaining notes are on the crystal's structure and ground state.", "The gap in r²SCAN+U may be too narrow, but a U on Mo or W can also open a gap in a crystal that is really a metal.", "r²SCAN+U can choose the wrong magnetic order, or give one to a crystal that really has none."], "caution": "Some of these results are doubtful; see the notes after them.", "structure": {"cell": {"a": 6.356, "c": 11.665}, "sites": [["Cs", "2b", 0, 0, 0], ["K", "2c", "1/3", "2/3", 0.25], ["Mo", "2d", "2/3", "1/3", 0.25], ["F", "12i", 0.0777, 0.4163, 0.6525]], "relaxed_in": "r²SCAN+U (U = 2.7 eV on Mo)", "starting_structure": "a calculated one from the Alexandria database"}, "values": {"refractive_index_at_long_wavelengths": 1.45, "electronic_permittivity": 2.09, "refractive_index_at_589_nm": 1.46, "refractive_index_at_589_nm_by_polarisation": {"across c": 1.46, "along c": 1.45}, "birefringence_at_long_wavelengths": 0.01, "birefringence_at_589_nm": 0.01, "abbe_number": null, "onset_of_direct_absorption_at_1_per_μm_eV": 5.83, "onset_above_band_gap_eV": 3.52, "onset_of_direct_absorption_at_10_per_μm_eV": 5.88, "direct_absorption_at_589_nm_per_μm": 0, "efficiency_of_an_ideal_solar_cell_0.5_μm_thick_by_direct_absorption_percent": 0.3}, "ground_state": {"method": "r²SCAN+U", "program": "dft", "energy_above_hull_meV_per_atom": 40, "magnetic_order": "ferromagnetic", "kind_of_order_is_decided_in_this_method": false}, "notes_on_the_results": {"notes": ["Every transition is moved up by 0.35 eV, which makes the least direct gap 2.30 eV, as in HSE06. That is also its band gap.", "The transition across r²SCAN+U's least direct gap, at Γ, is forbidden or nearly so: its Kane energy 2|p|²/m is under 0.01 eV. No transition at that point up to 3.0 eV higher has a mean Kane energy of 1 eV.", "Direct absorption that is under 1 per μm, but can still matter in a thick piece, begins at the least direct gap of 2.30 eV.", "Some polarisation reaches 1 per μm at 5.56 eV, but from 5.60 to 5.80 eV none does, and only at 5.85 eV do they all. By axis, it is first reached at 5.85 eV across c and 5.56 eV along c. In between, the strongest absorption falls back to 0.11 per μm, at 5.69 eV.", "Up to 9 eV, the mean ε₂, smoothed by 0.1 eV, has peaks of 1.5 at 6.0 eV, 1.2 at 7.0 eV and 1.9 at 8.1 eV.", "The mean index rises by 0.0079 from 656 to 486 nm, for an Abbe number of 57.9, which doesn't count, since the crystal absorbs at or near those wavelengths.", "Sunlight (AM1.5G) offers 8.9 mA/cm² above the band gap of 2.30 eV, of which a film 500 nm thick on a mirror, with no reflection at its front, absorbs 0.1. With only the radiative loss of a perfect absorber with that gap, a film's efficiency would be 0.3%.", "A weaker band lies below the main absorption, and the onset at 1 per μm may be either's.", "The remaining notes are on the crystal's structure and ground state.", "The magnetic order is undecided, since the lowest states are too close to rank with confidence."]}, "run_times": {"this_property": ["HSE06 single point with band energies (18 atoms, 32 k-points, bands at 2 k-points, spin-polarised): 73 s on 16 vCPUs (Intel Xeon).", "HSE06 single point with band energies (18 atoms, 32 k-points, bands at 2 k-points, spin-polarised): 59 s on 32 vCPUs (Intel Xeon).", "PBEsol+U single point, 2 runs (18 atoms, 12 k-points, spin-polarised): 13 to 16 s each on 4 vCPUs (Intel Xeon).", "PBEsol+U search for the lowest filling of the orbitals (18 atoms, 12 k-points, spin-polarised, light settings): 89 s on 4 vCPUs (Intel Xeon).", "r²SCAN+U single point with independent-particle optics (18 atoms, 144 k-points, 162 bands, k·p interpolation between the k-points, spin-polarised): 56 s on 16 vCPUs (Intel Xeon).", "r²SCAN+U single point with independent-particle optics (18 atoms, 144 k-points, 1 k-point for the optics, 41 empty bands, spin-polarised): 68 s on 16 vCPUs (Intel Xeon).", "Together these used 92 vCPU-minutes."]}}